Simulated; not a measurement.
{"pair": "Mg–Xe", "atomic_numbers": [12, 54], "series": ["Short-range repulsion between Mg and another atom", "Short-range repulsion between Xe and another atom"], "about": "The energy of two neutral atoms as they're pushed together, over that of the separate atoms in the same method. It sets how an ion scatters and slows in plasma etching, sputtering and implantation. Each value is that of the lowest electronic state found with the nuclei at rest. A real collision can be too fast to stay in that state, and can eject electrons, and in a solid the neighbours change the last few eV.", "method": "All-electron calculations in PySCF, spin-unrestricted, with scalar relativity (spin-free X2C), Gaussian nuclei, density fitting and no spin–orbit coupling. The basis is Dyall's uncontracted all-electron triple-zeta one, to which we added even-tempered diffuse functions, and d and f functions in its gaps. It has no counterpoise correction. Of the functionals, r²SCAN is the main one, and only ωB97M-V has a term for dispersion.", "search": "At each distance r²SCAN searched the spins and the numbers of filled σ, π, δ and φ orbitals, in the like double-zeta basis, with real orbitals and the symmetry C2v. It moved one electron at a time, tried the neighbouring distances' configurations and orbitals, and tried opposite spins on the two atoms. The other methods ranked up to twelve of its configurations within 2 eV of its lowest, in that basis. Its own lowest few and each of theirs were then run in the triple-zeta basis, where each method gives its lowest. They all start from r²SCAN's orbitals, so they can miss a state that it puts higher or lacks, as where Hartree–Fock would part the two spins further, or slide into another of the same symmetry. No solution's stability was tested, so one may be a saddle point, and too high. For each free atom, up to eight within 2 eV were run in every method. A d-block atom was also run from every high-spin filling of its s and d orbitals, and of their hybrids. Under about 100 eV, Hartree–Fock then made a like search of its own for the pair, and gives the lower of its two results. MP2 and CCSD(T) weren't run on that search's states.", "correlated_methods": "CCSD(T) is unrestricted MP2 in the triple-zeta basis, plus the difference between CCSD(T) and MP2 in the double-zeta one, without its highest empty orbitals. For the pair it's the lowest over the configurations that are lowest in r²SCAN, ωB97M-V or MP2. A run with an amplitude over 0.6 has broken down, and isn't counted, for the pair or for an atom. CCSD(T) also needs the same Hartree–Fock determinant in both bases. So under 100 eV it isn't given where a jump in the difference between their MP2 correlation energies suggests otherwise, as at about 0.2% of points. MP2 and CCSD(T) correlate the outer 36 of the 66 electrons, and are given only at distances where a gap still lies between those and the rest. In MP2 tests of four heavy pairs that freeze shallow shells, that raised the repulsion by up to 4% at 20 to 110 eV, and by up to 16% at a few eV.", "formulas": "ZBL, Kr–C and Molière aren't calculations of this pair. They're the general screened Coulomb formulas that simulators of sputtering and implantation use, with the last two on Firsov's screening length, as in SDTrimSP's manual (Mutzke et al., report IPP 2019-02).", "numerical_checks": "A sample of 89 pairs was searched again, about twice as widely. Atoms with open d shells are the hardest to search, and there is one such atom in 39 of those pairs, and two in 14. Of the sample's 1845 distances, the second search was over 0.05 eV lower at 5 (at worst by 0.08 eV, for Mg–La at 2.2 Å, or 4% of its energy of 2.11 eV), and the first at 4 (at worst by 0.12 eV, for Br–Zr at 2 Å, or 7.1% of its energy of -1.67 eV). At 24 test geometries of 12 pairs, a much finer grid, exact integrals on the same density, and dropping fewer nearly dependent functions each moved r²SCAN's repulsion by at most 0.004 eV, and at most 0.7%.", "lab_check": "This sort of pair hasn't been checked against measurements, which we have only for pairs of noble gases. Pairs of noble gases missed our check against 26 curves of 14 pairs, which were fitted to the scattering of fast beams between 1954 and 1974, and mostly come from one review (Leonas, Sov. Phys. Usp. 15, 266 (1973)). At the middles of those curves, from 0.4 to 78 eV, r²SCAN's closest approach is off by a mean 5.4% (the mark was 5%, the signed mean is +3.7% and the worst 13%), CCSD(T)'s by 5.4% and the ZBL formula's by 9.7%. In its changes between pairs, of a mean 0.61 Å, r²SCAN is off by 21% (the mark was a third), with the right sign in 219 of the 222 over 0.1 Å.", "free_atoms_in_r²SCAN": {"Mg": {"spin": 0, "highest_filled_level_eV": -4.82}, "Xe": {"spin": 0, "highest_filled_level_eV": -8.59}}, "energies_eV": [{"distance_Å": 0.2, "r²SCAN": 11281.7, "LDA": 11261.4, "PBE0": 11278.1, "ωB97M-V": 11282.7, "Hartree–Fock": 11296.4, "MP2": 11287.4, "CCSD(T)": 11288.6, "ZBL": 11465.7, "Kr–C": 11123.2, "Molière": 10825.9}, {"distance_Å": 0.25, "r²SCAN": 6965.3, "LDA": 6947.5, "PBE0": 6962.9, "ωB97M-V": 6966.8, "Hartree–Fock": 6980.4, "MP2": 6969.5, "CCSD(T)": 6971.5, "ZBL": 7060.1, "Kr–C": 6891.9, "Molière": 6868.2}, {"distance_Å": 0.3, "r²SCAN": 4642.6, "LDA": 4626.7, "PBE0": 4640.8, "ωB97M-V": 4644.5, "Hartree–Fock": 4658.1, "MP2": 4646.9, "CCSD(T)": 4648.8, "ZBL": 4602.2, "Kr–C": 4519.6, "Molière": 4654.7}, {"distance_Å": 0.35, "r²SCAN": 3230.3, "LDA": 3216.0, "PBE0": 3228.8, "ωB97M-V": 3232.3, "Hartree–Fock": 3246.0, "MP2": 3234.5, "CCSD(T)": 3236.3, "ZBL": 3129.5, "Kr–C": 3085.8, "Molière": 3301.8}, {"distance_Å": 0.4, "r²SCAN": 2286.4, "LDA": 2274.7, "PBE0": 2285.1, "ωB97M-V": 2288.3, "Hartree–Fock": 2298.5, "MP2": 2290.4, "CCSD(T)": 2291.1, "ZBL": 2199.6, "Kr–C": 2172.5, "Molière": 2419.1}, {"distance_Å": 0.45, "r²SCAN": 1657.6, "LDA": 1647.9, "PBE0": 1656.7, "ωB97M-V": 1659.5, "Hartree–Fock": 1667.6, "MP2": 1661.3, "CCSD(T)": 1661.8, "ZBL": 1587.7, "Kr–C": 1567.5, "Molière": 1814.3}, {"distance_Å": 0.5, "r²SCAN": 1234.5, "LDA": 1225.6, "PBE0": 1233.8, "ωB97M-V": 1236.3, "Hartree–Fock": 1244.3, "MP2": 1237.1, "CCSD(T)": 1238.1, "ZBL": 1171.4, "Kr–C": 1154.2, "Molière": 1384.5}, {"distance_Å": 0.6, "r²SCAN": 735.5, "LDA": 728.0, "PBE0": 734.4, "ωB97M-V": 736.0, "Hartree–Fock": 743.5, "MP2": 736.5, "CCSD(T)": 737.3, "ZBL": 671.3, "Kr–C": 657.4, "Molière": 836.3}, {"distance_Å": 0.7, "r²SCAN": 456.9, "LDA": 450.9, "PBE0": 456.2, "ωB97M-V": 457.5, "Hartree–Fock": 464.0, "MP2": 457.6, "CCSD(T)": 458.4, "ZBL": 405.3, "Kr–C": 394.2, "Molière": 522.4}, {"distance_Å": 0.8, "r²SCAN": 284.9, "LDA": 280.4, "PBE0": 284.4, "ωB97M-V": 285.3, "Hartree–Fock": 289.7, "MP2": 284.9, "CCSD(T)": 285.5, "ZBL": 254.3, "Kr–C": 245.8, "Molière": 333.8}, {"distance_Å": 0.9, "r²SCAN": 182.4, "LDA": 179.1, "PBE0": 182.1, "ωB97M-V": 182.8, "Hartree–Fock": 185.7, "MP2": 182.2, "CCSD(T)": 182.5, "ZBL": 164.4, "Kr–C": 157.8, "Molière": 216.8}, {"distance_Å": 1.0, "r²SCAN": 121.7, "LDA": 119.1, "PBE0": 121.5, "ωB97M-V": 122.1, "Hartree–Fock": 124.1, "MP2": 121.4, "CCSD(T)": 121.6, "ZBL": 108.9, "Kr–C": 103.7, "Molière": 142.6}, {"distance_Å": 1.1, "r²SCAN": 84.58, "LDA": 82.5, "PBE0": 84.47, "ωB97M-V": 84.93, "Hartree–Fock": 86.59, "MP2": 84.29, "CCSD(T)": 84.46, "ZBL": 73.64, "Kr–C": 69.28, "Molière": 94.8}, {"distance_Å": 1.2, "r²SCAN": 60.7, "LDA": 58.93, "PBE0": 60.61, "ωB97M-V": 60.98, "Hartree–Fock": 62.44, "MP2": 60.42, "CCSD(T)": 60.58, "ZBL": 50.7, "Kr–C": 46.94, "Molière": 63.54}, {"distance_Å": 1.3, "r²SCAN": 44.38, "LDA": 42.81, "PBE0": 44.28, "ωB97M-V": 44.58, "Hartree–Fock": 45.93, "MP2": 44.09, "CCSD(T)": 44.26, "ZBL": 35.48, "Kr–C": 32.14, "Molière": 42.88}, {"distance_Å": 1.4, "r²SCAN": 32.66, "LDA": 31.26, "PBE0": 32.54, "ωB97M-V": 32.8, "Hartree–Fock": 34.03, "MP2": 32.33, "CCSD(T)": 32.52, "ZBL": 25.2, "Kr–C": 22.2, "Molière": 29.12}, {"distance_Å": 1.5, "r²SCAN": 24.03, "LDA": 22.78, "PBE0": 23.9, "ωB97M-V": 24.12, "Hartree–Fock": 25.23, "MP2": 23.68, "CCSD(T)": 23.87, "ZBL": 18.14, "Kr–C": 15.44, "Molière": 19.87}, {"distance_Å": 1.6, "r²SCAN": 17.64, "LDA": 16.56, "PBE0": 17.53, "ωB97M-V": 17.72, "Hartree–Fock": 18.68, "MP2": 17.31, "CCSD(T)": 17.48, "ZBL": 13.23, "Kr–C": 10.8, "Molière": 13.62}, {"distance_Å": 1.8, "r²SCAN": 9.53, "LDA": 8.748, "PBE0": 9.467, "ωB97M-V": 9.609, "Hartree–Fock": 10.32, "MP2": 9.274, "CCSD(T)": 9.409, "ZBL": 7.274, "Kr–C": 5.355, "Molière": 6.472}, {"distance_Å": 2.0, "r²SCAN": 5.255, "LDA": 4.697, "PBE0": 5.232, "ωB97M-V": 5.351, "Hartree–Fock": 5.883, "MP2": 5.089, "CCSD(T)": 5.183, "ZBL": 4.159, "Kr–C": 2.694, "Molière": 3.114}, {"distance_Å": 2.2, "r²SCAN": 3.002, "LDA": 2.584, "PBE0": 2.999, "ωB97M-V": 3.102, "Hartree–Fock": 3.528, "MP2": 2.906, "CCSD(T)": 2.973, "ZBL": 2.455, "Kr–C": 1.37, "Molière": 1.513}, {"distance_Å": 2.4, "r²SCAN": 1.783, "LDA": 1.446, "PBE0": 1.78, "ωB97M-V": 1.866, "Hartree–Fock": 2.235, "MP2": 1.732, "CCSD(T)": 1.788, "ZBL": 1.486, "Kr–C": 0.703, "Molière": 0.742}, {"distance_Å": 2.6, "r²SCAN": 1.092, "LDA": 0.805, "PBE0": 1.082, "ωB97M-V": 1.147, "Hartree–Fock": 1.481, "MP2": 1.064, "CCSD(T)": 1.116, "ZBL": 0.918, "Kr–C": 0.363, "Molière": 0.366}, {"distance_Å": 2.8, "r²SCAN": 0.682, "LDA": 0.43, "PBE0": 0.663, "ωB97M-V": 0.705, "Hartree–Fock": 1.009, "MP2": 0.659, "CCSD(T)": 0.71, "ZBL": 0.576, "Kr–C": 0.189, "Molière": 0.182}, {"distance_Å": 3.0, "r²SCAN": 0.428, "LDA": 0.208, "PBE0": 0.402, "ωB97M-V": 0.425, "Hartree–Fock": 0.695, "MP2": 0.403, "CCSD(T)": 0.452, "ZBL": 0.366, "Kr–C": 0.099, "Molière": 0.091}, {"distance_Å": 3.25, "r²SCAN": 0.236, "LDA": 0.056, "PBE0": 0.209, "ωB97M-V": 0.213, "Hartree–Fock": 0.436, "MP2": 0.206, "CCSD(T)": 0.252, "ZBL": 0.21, "Kr–C": 0.044, "Molière": 0.038}, {"distance_Å": 3.5, "r²SCAN": 0.125, "LDA": -0.018, "PBE0": 0.101, "ωB97M-V": 0.095, "Hartree–Fock": 0.27, "MP2": 0.095, "CCSD(T)": 0.137, "ZBL": 0.122, "Kr–C": 0.02, "Molière": 0.016}, {"distance_Å": 3.75, "r²SCAN": 0.061, "LDA": -0.047, "PBE0": 0.044, "ωB97M-V": 0.033, "Hartree–Fock": 0.165, "MP2": 0.034, "CCSD(T)": 0.071, "ZBL": 0.072, "Kr–C": 0.009, "Molière": 0.007}, {"distance_Å": 4.0, "r²SCAN": 0.026, "LDA": -0.054, "PBE0": 0.014, "ωB97M-V": 0.002, "Hartree–Fock": 0.099, "MP2": 0.003, "CCSD(T)": 0.036, "ZBL": 0.042, "Kr–C": 0.004, "Molière": 0.003}], "closest_approach": {"about": "The turning point of a head-on collision with that energy in the centre-of-mass frame, by interpolating each method's energies.", "values": [{"energy_eV": 1, "distance_Å": {"r²SCAN": 2.637, "LDA": 2.527, "PBE0": 2.632, "ωB97M-V": 2.657, "Hartree–Fock": 2.805, "MP2": 2.626, "CCSD(T)": 2.648, "ZBL": 2.564, "Kr–C": 2.294, "Molière": 2.316}, "formulas'_errors_in_%_of_r²SCAN's_distance": {"ZBL": -2.8, "Kr–C": -13.0, "Molière": -12.2}, "of_the_methods_but_Hartree–Fock": {"spread_in_%_of_r²SCAN's_distance": 4.9, "against_ZBL": "they disagree on the sign"}}, {"energy_eV": 3, "distance_Å": {"r²SCAN": 2.2, "LDA": 2.149, "PBE0": 2.2, "ωB97M-V": 2.213, "Hartree–Fock": 2.269, "MP2": 2.188, "CCSD(T)": 2.197, "ZBL": 2.123, "Kr–C": 1.968, "Molière": 2.01}, "formulas'_errors_in_%_of_r²SCAN's_distance": {"ZBL": -3.5, "Kr–C": -10.5, "Molière": -8.6}, "of_the_methods_but_Hartree–Fock": {"spread_in_%_of_r²SCAN's_distance": 2.9, "against_ZBL": "all stop the atoms farther apart"}}, {"energy_eV": 10, "distance_Å": {"r²SCAN": 1.784, "LDA": 1.758, "PBE0": 1.782, "ωB97M-V": 1.787, "Hartree–Fock": 1.811, "MP2": 1.775, "CCSD(T)": 1.78, "ZBL": 1.692, "Kr–C": 1.622, "Molière": 1.683}, "formulas'_errors_in_%_of_r²SCAN's_distance": {"ZBL": -5.2, "Kr–C": -9.1, "Molière": -5.7}, "of_the_methods_but_Hartree–Fock": {"spread_in_%_of_r²SCAN's_distance": 1.6, "against_ZBL": "all stop the atoms farther apart"}}, {"energy_eV": 30, "distance_Å": {"r²SCAN": 1.428, "LDA": 1.413, "PBE0": 1.426, "ωB97M-V": 1.429, "Hartree–Fock": 1.442, "MP2": 1.424, "CCSD(T)": 1.426, "ZBL": 1.348, "Kr–C": 1.318, "Molière": 1.392}, "formulas'_errors_in_%_of_r²SCAN's_distance": {"ZBL": -5.5, "Kr–C": -7.7, "Molière": -2.5}, "of_the_methods_but_Hartree–Fock": {"spread_in_%_of_r²SCAN's_distance": 1.1, "against_ZBL": "all stop the atoms farther apart"}}, {"energy_eV": 100, "distance_Å": {"r²SCAN": 1.053, "LDA": 1.046, "PBE0": 1.052, "ωB97M-V": 1.054, "Hartree–Fock": 1.059, "MP2": 1.052, "CCSD(T)": 1.052, "ZBL": 1.021, "Kr–C": 1.009, "Molière": 1.087}, "formulas'_errors_in_%_of_r²SCAN's_distance": {"ZBL": -3.0, "Kr–C": -4.2, "Molière": 3.2}, "of_the_methods_but_Hartree–Fock": {"spread_in_%_of_r²SCAN's_distance": 0.7, "against_ZBL": "all stop the atoms farther apart"}}, {"energy_eV": 300, "distance_Å": {"r²SCAN": 0.789, "LDA": 0.785, "PBE0": 0.788, "ωB97M-V": 0.789, "Hartree–Fock": 0.792, "MP2": 0.789, "CCSD(T)": 0.789, "ZBL": 0.764, "Kr–C": 0.757, "Molière": 0.824}, "formulas'_errors_in_%_of_r²SCAN's_distance": {"ZBL": -3.2, "Kr–C": -4.0, "Molière": 4.5}, "of_the_methods_but_Hartree–Fock": {"spread_in_%_of_r²SCAN's_distance": 0.5, "against_ZBL": "all stop the atoms farther apart"}}, {"energy_eV": 1000, "distance_Å": {"r²SCAN": 0.539, "LDA": 0.537, "PBE0": 0.539, "ωB97M-V": 0.539, "Hartree–Fock": 0.541, "MP2": 0.539, "CCSD(T)": 0.54, "ZBL": 0.527, "Kr–C": 0.524, "Molière": 0.564}, "formulas'_errors_in_%_of_r²SCAN's_distance": {"ZBL": -2.2, "Kr–C": -2.7, "Molière": 4.6}, "of_the_methods_but_Hartree–Fock": {"spread_in_%_of_r²SCAN's_distance": 0.4, "against_ZBL": "all stop the atoms farther apart"}}, {"energy_eV": 3000, "distance_Å": {"r²SCAN": 0.3605, "LDA": 0.3598, "PBE0": 0.3604, "ωB97M-V": 0.3606, "Hartree–Fock": 0.3612, "MP2": 0.3607, "CCSD(T)": 0.3608, "ZBL": 0.3558, "Kr–C": 0.3539, "Molière": 0.3649}, "formulas'_errors_in_%_of_r²SCAN's_distance": {"ZBL": -1.3, "Kr–C": -1.8, "Molière": 1.2}, "of_the_methods_but_Hartree–Fock": {"spread_in_%_of_r²SCAN's_distance": 0.3, "against_ZBL": "all stop the atoms farther apart"}}]}, "momentum_transfer_cross_section": {"about": "The classical scattering integral of 1 − cos θ over the impact area, at that energy in the centre-of-mass frame, by our own quadrature. A calculated curve counts only where it's positive, so the pair's attraction is left out. The nuclear stopping is the energy that the moving atom loses to one at rest, integrated over the impact area, and so is that area times half its loss in a head-on collision. It's for the elements' mean masses, and leaves out electronic stopping.", "values": [{"energy_eV": 100, "area_Å²": {"r²SCAN": 4.24, "LDA": 4.18, "PBE0": 4.23, "ωB97M-V": 4.25, "Hartree–Fock": 4.29, "MP2": 4.23, "CCSD(T)": 4.23, "ZBL": 3.89, "Kr–C": 3.79, "Molière": 4.34}, "formulas'_errors_in_%_of_r²SCAN's_area": {"ZBL": -8.2, "Kr–C": -10.7, "Molière": 2.3}, "nuclear_stopping": {"Mg on Xe": {"energy_in_the_laboratory_eV": 119, "eV_Å²": {"r²SCAN": 132.0, "ZBL": 122.0}}, "Xe on Mg": {"energy_in_the_laboratory_eV": 640, "eV_Å²": {"r²SCAN": 715.0, "ZBL": 657.0}}}}, {"energy_eV": 300, "area_Å²": {"r²SCAN": 2.38, "LDA": 2.36, "PBE0": 2.38, "ωB97M-V": 2.38, "Hartree–Fock": 2.4, "MP2": 2.38, "CCSD(T)": 2.38, "ZBL": 2.25, "Kr–C": 2.21, "Molière": 2.6}, "formulas'_errors_in_%_of_r²SCAN's_area": {"ZBL": -5.6, "Kr–C": -7.3, "Molière": 9.4}, "nuclear_stopping": {"Mg on Xe": {"energy_in_the_laboratory_eV": 356, "eV_Å²": {"r²SCAN": 223.0, "ZBL": 211.0}}, "Xe on Mg": {"energy_in_the_laboratory_eV": 1921, "eV_Å²": {"r²SCAN": 1210.0, "ZBL": 1140.0}}}}, {"energy_eV": 1000, "area_Å²": {"r²SCAN": 1.19, "LDA": 1.18, "PBE0": 1.19, "ωB97M-V": 1.19, "Hartree–Fock": 1.2, "MP2": 1.19, "CCSD(T)": 1.19, "ZBL": 1.12, "Kr–C": 1.11, "Molière": 1.3}, "formulas'_errors_in_%_of_r²SCAN's_area": {"ZBL": -5.8, "Kr–C": -7.0, "Molière": 9.5}, "nuclear_stopping": {"Mg on Xe": {"energy_in_the_laboratory_eV": 1185, "eV_Å²": {"r²SCAN": 372.0, "ZBL": 350.0}}, "Xe on Mg": {"energy_in_the_laboratory_eV": 6402, "eV_Å²": {"r²SCAN": 2010.0, "ZBL": 1890.0}}}}, {"energy_eV": 3000, "area_Å²": {"r²SCAN": 0.555, "LDA": 0.552, "PBE0": 0.554, "ωB97M-V": 0.555, "Hartree–Fock": 0.557, "MP2": 0.556, "CCSD(T)": 0.556, "ZBL": 0.537, "Kr–C": 0.532, "Molière": 0.592}, "formulas'_errors_in_%_of_r²SCAN's_area": {"ZBL": -3.3, "Kr–C": -4.2, "Molière": 6.7}, "nuclear_stopping": {"Mg on Xe": {"energy_in_the_laboratory_eV": 3555, "eV_Å²": {"r²SCAN": 520.0, "ZBL": 503.0}}, "Xe on Mg": {"energy_in_the_laboratory_eV": 19206, "eV_Å²": {"r²SCAN": 2810.0, "ZBL": 2720.0}}}}]}, "electronic_states": {"about": "In r²SCAN. The screening is the energy as a share of the bare nuclei's repulsion. The spin is the excess of electrons with one spin over those with the other, or 2S. Where S² is well over S(S + 1), the determinant mixes several spin states, and its spin needn't be the true ground state's. Other methods' spins are given where their lowest configuration's differs. A dipole is positive if the second atom's end is. The next configuration's energy is over the lowest's, and is given only where one that was run lies within 1 eV. It has to differ in its numbers of σ, π, δ or φ electrons, or of doubly filled orbitals.", "values": [{"distance_Å": 0.2, "screening": 0.242, "electrons": "26 σ, 28 π, 12 δ", "spin": 0, "S²": 0.0, "highest_filled_level_eV": -3.3, "dipole_D": 4.61, "starts_tried": 7}, {"distance_Å": 0.25, "screening": 0.187, "electrons": "26 σ, 28 π, 12 δ", "spin": 0, "S²": 0.0, "highest_filled_level_eV": -4.08, "dipole_D": 2.92, "starts_tried": 6}, {"distance_Å": 0.3, "screening": 0.149, "electrons": "26 σ, 28 π, 12 δ", "spin": 0, "S²": 0.0, "highest_filled_level_eV": -4.46, "dipole_D": 0.17, "starts_tried": 12}, {"distance_Å": 0.35, "screening": 0.121, "electrons": "26 σ, 28 π, 12 δ", "spin": 0, "S²": 0.0, "highest_filled_level_eV": -1.17, "dipole_D": -0.56, "starts_tried": 14}, {"distance_Å": 0.4, "screening": 0.098, "electrons": "26 σ, 29 π, 11 δ", "spin": 2, "S²": 2.01, "highest_filled_level_eV": -1.81, "dipole_D": -2.34, "spin_in_other_methods": {"Hartree–Fock": 4}, "next_configuration_eV": 0.34, "starts_tried": 24}, {"distance_Å": 0.45, "screening": 0.0799, "electrons": "27 σ, 29 π, 10 δ", "spin": 4, "S²": 6.01, "highest_filled_level_eV": -2.67, "dipole_D": -1.37, "next_configuration_eV": 0.25, "starts_tried": 25}, {"distance_Å": 0.5, "screening": 0.0661, "electrons": "28 σ, 29 π, 9 δ", "spin": 2, "S²": 2.62, "highest_filled_level_eV": -2.77, "dipole_D": -0.09, "spin_in_other_methods": {"Hartree–Fock": 4}, "next_configuration_eV": 0.35, "starts_tried": 32}, {"distance_Å": 0.6, "screening": 0.0473, "electrons": "30 σ, 28 π, 8 δ", "spin": 0, "S²": 0.0, "highest_filled_level_eV": -3.57, "dipole_D": 2.4, "next_configuration_eV": 0.62, "starts_tried": 17}, {"distance_Å": 0.7, "screening": 0.0343, "electrons": "30 σ, 28 π, 8 δ", "spin": 0, "S²": 0.0, "highest_filled_level_eV": -3.05, "dipole_D": 5.04, "next_configuration_eV": 0.69, "starts_tried": 14}, {"distance_Å": 0.8, "screening": 0.0244, "electrons": "30 σ, 28 π, 8 δ", "spin": 0, "S²": 0.0, "highest_filled_level_eV": -2.99, "dipole_D": 5.55, "next_configuration_eV": 0.29, "starts_tried": 14}, {"distance_Å": 0.9, "screening": 0.0176, "electrons": "30 σ, 28 π, 8 δ", "spin": 0, "S²": 0.0, "highest_filled_level_eV": -2.98, "dipole_D": 5.36, "next_configuration_eV": 0.24, "starts_tried": 14}, {"distance_Å": 1.0, "screening": 0.013, "electrons": "30 σ, 28 π, 8 δ", "spin": 0, "S²": 0.0, "highest_filled_level_eV": -2.98, "dipole_D": 5.09, "next_configuration_eV": 0.35, "starts_tried": 14}, {"distance_Å": 1.1, "screening": 0.00997, "electrons": "30 σ, 28 π, 8 δ", "spin": 0, "S²": 0.0, "highest_filled_level_eV": -3.01, "dipole_D": 4.93, "next_configuration_eV": 0.52, "starts_tried": 12}, {"distance_Å": 1.2, "screening": 0.00781, "electrons": "30 σ, 28 π, 8 δ", "spin": 0, "S²": 0.0, "highest_filled_level_eV": -3.08, "dipole_D": 4.88, "next_configuration_eV": 0.71, "starts_tried": 12}, {"distance_Å": 1.3, "screening": 0.00618, "electrons": "30 σ, 28 π, 8 δ", "spin": 0, "S²": 0.0, "highest_filled_level_eV": -3.17, "dipole_D": 4.94, "next_configuration_eV": 0.88, "starts_tried": 12}, {"distance_Å": 1.4, "screening": 0.0049, "electrons": "30 σ, 28 π, 8 δ", "spin": 0, "S²": 0.0, "highest_filled_level_eV": -3.24, "dipole_D": 5.09, "starts_tried": 12}, {"distance_Å": 1.5, "screening": 0.00386, "electrons": "30 σ, 28 π, 8 δ", "spin": 0, "S²": 0.0, "highest_filled_level_eV": -3.29, "dipole_D": 5.27, "starts_tried": 12}, {"distance_Å": 1.6, "screening": 0.00303, "electrons": "30 σ, 28 π, 8 δ", "spin": 0, "S²": 0.0, "highest_filled_level_eV": -3.31, "dipole_D": 5.45, "starts_tried": 12}, {"distance_Å": 1.8, "screening": 0.00184, "electrons": "30 σ, 28 π, 8 δ", "spin": 0, "S²": 0.0, "highest_filled_level_eV": -3.33, "dipole_D": 5.69, "starts_tried": 8}, {"distance_Å": 2.0, "screening": 0.00113, "electrons": "30 σ, 28 π, 8 δ", "spin": 0, "S²": 0.0, "highest_filled_level_eV": -3.38, "dipole_D": 5.64, "starts_tried": 8}, {"distance_Å": 2.2, "screening": 0.000708, "electrons": "30 σ, 28 π, 8 δ", "spin": 0, "S²": 0.0, "highest_filled_level_eV": -3.48, "dipole_D": 5.28, "starts_tried": 8}, {"distance_Å": 2.4, "screening": 0.000458, "electrons": "30 σ, 28 π, 8 δ", "spin": 0, "S²": 0.0, "highest_filled_level_eV": -3.64, "dipole_D": 4.66, "starts_tried": 8}, {"distance_Å": 2.6, "screening": 0.000304, "electrons": "30 σ, 28 π, 8 δ", "spin": 0, "S²": 0.0, "highest_filled_level_eV": -3.83, "dipole_D": 3.91, "starts_tried": 8}, {"distance_Å": 2.8, "screening": 0.000205, "electrons": "30 σ, 28 π, 8 δ", "spin": 0, "S²": 0.0, "highest_filled_level_eV": -4.02, "dipole_D": 3.14, "starts_tried": 8}, {"distance_Å": 3.0, "screening": 0.000138, "electrons": "30 σ, 28 π, 8 δ", "spin": 0, "S²": 0.0, "highest_filled_level_eV": -4.2, "dipole_D": 2.42, "starts_tried": 8}, {"distance_Å": 3.25, "screening": 8.23e-05, "electrons": "30 σ, 28 π, 8 δ", "spin": 0, "S²": 0.0, "highest_filled_level_eV": -4.4, "dipole_D": 1.67, "starts_tried": 8}, {"distance_Å": 3.5, "screening": 4.68e-05, "electrons": "30 σ, 28 π, 8 δ", "spin": 0, "S²": 0.0, "highest_filled_level_eV": -4.55, "dipole_D": 1.1, "starts_tried": 8}, {"distance_Å": 3.75, "screening": 2.43e-05, "electrons": "30 σ, 28 π, 8 δ", "spin": 0, "S²": 0.0, "highest_filled_level_eV": -4.65, "dipole_D": 0.7, "starts_tried": 8}, {"distance_Å": 4.0, "screening": 1.1e-05, "electrons": "30 σ, 28 π, 8 δ", "spin": 0, "S²": 0.0, "highest_filled_level_eV": -4.72, "dipole_D": 0.43, "starts_tried": 8}]}, "convergence_with_the_basis": [{"distance_Å": 0.35, "r²SCAN_eV": {"double_zeta": 3269.8, "triple_zeta": 3230.3, "quadruple_zeta": 3222.2}, "triple_over_quadruple_in_%": 0.3}, {"distance_Å": 0.8, "r²SCAN_eV": {"double_zeta": 287.4, "triple_zeta": 284.9, "quadruple_zeta": 284.6}, "triple_over_quadruple_in_%": 0.1}, {"distance_Å": 1.4, "r²SCAN_eV": {"double_zeta": 32.89, "triple_zeta": 32.66, "quadruple_zeta": 32.6}, "triple_over_quadruple_in_%": 0.2}, {"distance_Å": 2.2, "r²SCAN_eV": {"double_zeta": 3.04, "triple_zeta": 3.002, "quadruple_zeta": 2.996}, "triple_over_quadruple_in_%": 0.2}], "against_VASP": {"about": "How close VASP's PAW files can come. These are other runs than those above: r²SCAN without spin and with Fermi smearing of 0.3 eV, for the pair and its atoms, so that both codes treat spin and occupations alike. The values are free energies. VASP had its PBE-made files, a cubic box of 11 Å and the stated cutoff. Its error is against PySCF with all electrons, and includes those of its frozen cores, its overlapping spheres, its cutoff and its box, and that of PySCF's basis. The box's reached 3.5% in tests with Cs, at 3 eV. VASP's error is given as a percentage only where the all-electron repulsion is over 3 eV. A null is a run that didn't converge or finish, as VASP's may not where its spheres overlap far.", "values": [{"distance_Å": 0.8, "all_electrons_eV": 284.7, "VASP_eV": {"Mg and Xe at 400 eV": 146.9, "Mg_pv and Xe at 500 eV": 370.6, "Mg_sv_GW and Xe_sv_GW at 900 eV": 331.7}, "error_in_%": {"Mg and Xe at 400 eV": -48.4, "Mg_pv and Xe at 500 eV": 30.2, "Mg_sv_GW and Xe_sv_GW at 900 eV": 16.5}}, {"distance_Å": 0.9, "all_electrons_eV": 182.2, "VASP_eV": {"Mg and Xe at 400 eV": 116.5, "Mg_pv and Xe at 500 eV": 251.8, "Mg_sv_GW and Xe_sv_GW at 900 eV": 203.5}, "error_in_%": {"Mg and Xe at 400 eV": -36.1, "Mg_pv and Xe at 500 eV": 38.2, "Mg_sv_GW and Xe_sv_GW at 900 eV": 11.7}}, {"distance_Å": 1.0, "all_electrons_eV": 121.5, "VASP_eV": {"Mg and Xe at 400 eV": 92.49, "Mg_pv and Xe at 500 eV": 170.1, "Mg_sv_GW and Xe_sv_GW at 900 eV": 132.5}, "error_in_%": {"Mg and Xe at 400 eV": -23.9, "Mg_pv and Xe at 500 eV": 40.0, "Mg_sv_GW and Xe_sv_GW at 900 eV": 9.0}}, {"distance_Å": 1.1, "all_electrons_eV": 84.46, "VASP_eV": {"Mg and Xe at 400 eV": 73.04, "Mg_pv and Xe at 500 eV": 114.9, "Mg_sv_GW and Xe_sv_GW at 900 eV": 90.53}, "error_in_%": {"Mg and Xe at 400 eV": -13.5, "Mg_pv and Xe at 500 eV": 36.1, "Mg_sv_GW and Xe_sv_GW at 900 eV": 7.2}}, {"distance_Å": 1.2, "all_electrons_eV": 60.61, "VASP_eV": {"Mg and Xe at 400 eV": 56.99, "Mg_pv and Xe at 500 eV": 77.85, "Mg_sv_GW and Xe_sv_GW at 900 eV": 63.53}, "error_in_%": {"Mg and Xe at 400 eV": -6.0, "Mg_pv and Xe at 500 eV": 28.4, "Mg_sv_GW and Xe_sv_GW at 900 eV": 4.8}}, {"distance_Å": 1.3, "all_electrons_eV": 44.32, "VASP_eV": {"Mg and Xe at 400 eV": 43.71, "Mg_pv and Xe at 500 eV": 53.03, "Mg_sv_GW and Xe_sv_GW at 900 eV": 45.42}, "error_in_%": {"Mg and Xe at 400 eV": -1.4, "Mg_pv and Xe at 500 eV": 19.7, "Mg_sv_GW and Xe_sv_GW at 900 eV": 2.5}}, {"distance_Å": 1.4, "all_electrons_eV": 32.61, "VASP_eV": {"Mg and Xe at 400 eV": 32.93, "Mg_pv and Xe at 500 eV": 36.51, "Mg_sv_GW and Xe_sv_GW at 900 eV": 32.96}, "error_in_%": {"Mg and Xe at 400 eV": 1.0, "Mg_pv and Xe at 500 eV": 12.0, "Mg_sv_GW and Xe_sv_GW at 900 eV": 1.1}}, {"distance_Å": 1.5, "all_electrons_eV": 23.98, "VASP_eV": {"Mg and Xe at 400 eV": 24.43, "Mg_pv and Xe at 500 eV": 25.55, "Mg_sv_GW and Xe_sv_GW at 900 eV": 24.09}, "error_in_%": {"Mg and Xe at 400 eV": 1.9, "Mg_pv and Xe at 500 eV": 6.6, "Mg_sv_GW and Xe_sv_GW at 900 eV": 0.5}}, {"distance_Å": 1.6, "all_electrons_eV": 17.6, "VASP_eV": {"Mg and Xe at 400 eV": 17.95, "Mg_pv and Xe at 500 eV": 18.21, "Mg_sv_GW and Xe_sv_GW at 900 eV": 17.64}, "error_in_%": {"Mg and Xe at 400 eV": 2.0, "Mg_pv and Xe at 500 eV": 3.5, "Mg_sv_GW and Xe_sv_GW at 900 eV": 0.2}}, {"distance_Å": 1.8, "all_electrons_eV": 9.483, "VASP_eV": {"Mg and Xe at 400 eV": 9.624, "Mg_pv and Xe at 500 eV": 9.616, "Mg_sv_GW and Xe_sv_GW at 900 eV": 9.479}, "error_in_%": {"Mg and Xe at 400 eV": 1.5, "Mg_pv and Xe at 500 eV": 1.4, "Mg_sv_GW and Xe_sv_GW at 900 eV": 0.0}}, {"distance_Å": 2.0, "all_electrons_eV": 5.211, "VASP_eV": {"Mg and Xe at 400 eV": 5.253, "Mg_pv and Xe at 500 eV": 5.259, "Mg_sv_GW and Xe_sv_GW at 900 eV": 5.199}, "error_in_%": {"Mg and Xe at 400 eV": 0.8, "Mg_pv and Xe at 500 eV": 0.9, "Mg_sv_GW and Xe_sv_GW at 900 eV": -0.2}}]}, "run_times": ["a free atom's levels in PySCF, in r²SCAN and then Hartree–Fock, to choose its frozen core, 2 runs (1 atoms): 2 to 4 s each on 16 vCPUs (AMD EPYC).", "all-electron runs of a free atom in PySCF: a search of its configurations in r²SCAN, and then LDA, PBE0, ωB97M-V, Hartree–Fock, MP2 and CCSD(T), 2 runs (1 atoms): 10 to 53 s each on 16 vCPUs (AMD EPYC).", "all-electron runs of the pair at each distance in PySCF: a search of its configurations in r²SCAN, and then LDA, PBE0, ωB97M-V, Hartree–Fock, MP2 and CCSD(T) (2 atoms): 2,610 s on 32 vCPUs (AMD EPYC).", "a search of the pair's configurations, in all-electron Hartree–Fock in PySCF (2 atoms): 586 s on 16 vCPUs (AMD EPYC).", "all-electron r²SCAN single points without spin in PySCF, of the pair and its atoms (2 atoms): 75 s on 16 vCPUs (AMD EPYC)."]}